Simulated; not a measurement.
{"formula": "V12Pt3As", "space_group": "Pmmm", "property": "relaxed structure and formation energy", "method": {"name": "r²SCAN", "program": "dft", "known_error": "On magnetic metals in our tests, it missed measured formation enthalpies by 0.08 eV per atom and volumes by 2% on average. Its competing phases and elements may have used any of our builds. Put on one zero, their energies agreed within 0.13 meV per atom in nine of ten, but about one magnetic run in fifty ended in another state."}, "notes": ["A learned potential took the relaxation's first steps, and DFT finished it. No distortion of lower symmetry was looked for, except any that an order of spins or orbitals brings, so the crystal may be unstable against one.", "The values with spin–orbit coupling rest on a further run, with no atom moved and the spins started along c. All the others leave it out.", "The hull is built from a list of measured and predicted phases of these elements, in the same method. Most of those were relaxed by a learned potential and then loosely by DFT, which in a few left the potential's cell as it was.", "In our tests the cohesive energies of 22 transition metals missed by 0.4 eV per atom on average, and a compound carries its elements' errors in proportion.", "The states at the Fermi level are averaged over about 0.1 eV.", "A label such as V1 counts that element's sites, in the structure's order.", "The formation energy is relative to bcc V, fcc Pt and black As (not its usual form).", "Our list of phases has no other structure of this formula, so none was compared."], "caution": "Some of these results are doubtful; see the notes after them.", "structure": {"cell": {"a": 4.767, "b": 4.774, "c": 9.531}, "sites": [["V", "2i", 0.2511, 0, 0], ["V", "2j", 0.2508, 0, 0.5], ["V", "2r", 0, 0.5, 0.1219], ["V", "2r", 0, 0.5, 0.3721], ["V", "4v", 0.5, 0.249, 0.2554], ["Pt", "1f", 0.5, 0.5, 0], ["Pt", "2q", 0, 0, 0.2472], ["As", "1h", 0.5, 0.5, 0.5]], "relaxed_in": "r²SCAN", "before_relaxation": {"source": "a guess, made by putting other elements into another crystal's structure, and relaxing or resizing it with learned potentials", "space_group": "Pmmm", "cell": {"a": 4.762, "b": 4.775, "c": 9.538}, "sites": [["V", "2i", 0.2507, 0, 0], ["V", "2j", 0.2518, 0, 0.5], ["V", "2r", 0, 0.5, 0.1238], ["V", "2r", 0, 0.5, 0.3744], ["V", "4v", 0.5, 0.2516, 0.2538], ["Pt", "1f", 0.5, 0.5, 0], ["Pt", "2q", 0, 0, 0.2496], ["As", "1h", 0.5, 0.5, 0.5]]}}, "values": {"formation_energy_eV_per_atom": -0.483, "energy_above_hull_meV_per_atom": 18, "cohesive_energy_eV_per_atom": 5.23, "band_gap_eV": 0.0, "states_at_fermi_level_per_eV_per_atom": 1.22, "unenhanced_sommerfeld_coefficient_mJ_per_K2_per_mol_of_atoms": 2.88, "density_g_per_cm3": 9.73, "volume_Å3_per_atom": 13.56, "magnetic_order": "antiferromagnetic", "kind_of_order_is_decided_in_this_method": false, "net_moment_μB_per_formula_unit": 0.0, "formation_energy_with_spin_orbit_eV_per_atom": -0.492, "band_gap_with_spin_orbit_eV": 0.0, "states_at_fermi_level_with_spin_orbit_per_eV_per_atom": 1.18, "dimensions_of_bonding": 3, "is_polar": false, "nearest_neighbours_Å": {"V–V": 2.32, "V–As": 2.62, "V–Pt": 2.64}, "neighbours": {"V1 and V3": "10 V (2 at 2.32 to 2.39 and 8 at 2.91 to 2.96 Å) and 4 Pt at 2.64 to 2.67 Å", "V2 and V4": "10 V (2 at 2.38 to 2.44 and 8 at 2.87 to 2.93 Å), 2 As at 2.67 to 2.68 Å and 2 Pt at 2.67 to 2.69 Å", "V5": "10 V (2 at 2.38 to 2.40 and 8 at 2.87 to 2.96 Å), 1 As at 2.62 Å and 3 Pt (2 at 2.66 and 1 at 2.71 Å)", "Pt1 and Pt2": "12 V at 2.64 to 2.71 Å [icosahedron]", "As": "12 V (4 at 2.62, 4 at 2.67 and 4 at 2.68 Å) [AsV₁₂ icosahedron]"}, "lowest_mixture_of_other_formulas": [{"formula": "V3Pt", "space_group": "Pm-3n", "share_of_atoms": 0.75, "formation_energy_eV_per_atom": -0.492, "structure_is_from": "the Materials Project"}, {"formula": "V3As", "space_group": "Pm-3n", "share_of_atoms": 0.25, "formation_energy_eV_per_atom": -0.527, "structure_is_from": "the Materials Project"}], "energy_above_that_mixture_meV_per_atom": 18}, "notes_on_the_results": {"notes": ["The relaxed crystal is itself among the listed phases, one built by analogy with a form of V₁₂Al₃As.", "The magnetic order is undecided, since the lowest states are too close to rank with confidence. DFT often gives a metal weak moments that the real one lacks, so this one's may not be real.", "The moments vanish in a run with spin–orbit coupling, so the magnetic order that is given may exist only without it."]}, "run_times": {"relaxation_and_ground_state": ["The learned potential PET-OMat, first guess at the structure, which DFT may not use (16 atoms): 8 s on 4 vCPUs (Intel Xeon).", "r²SCAN single point, 2 runs (16 atoms): 27 s (196 k-points, light settings) and 34 s (48 k-points, spin-polarised) on 4 vCPUs (AMD EPYC).", "r²SCAN single point, 14 runs (16 atoms): from 13 s (196 k-points, spin-polarised, light settings) to 60 s (448 k-points, spin-polarised) on 16 vCPUs, summing to 6.7 min.", "r²SCAN relaxation (16 atoms, 180 k-points, spin-polarised, 5 steps): 41 s on 16 vCPUs (AMD EPYC).", "r²SCAN single point with band energies (16 atoms, 448 k-points, bands at 195 k-points, spin-polarised): 1.7 min on 16 vCPUs (AMD EPYC).", "r²SCAN single point with density of states, 2 runs (16 atoms, 108 k-points, 864-point k-mesh for the density of states, spin-polarised): 52 to 53 s each on 16 vCPUs.", "r²SCAN+SOC single point with density of states, 2 runs (16 atoms, 108 k-points, 864-point k-mesh for the density of states): 3.6 min each on 16 vCPUs (AMD EPYC).", "r²SCAN+SOC single point with density of states (16 atoms, 108 k-points, 864-point k-mesh for the density of states): 65 min on 32 vCPUs (AMD EPYC).", "Together these used 40 vCPU-hours."]}}